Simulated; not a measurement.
{"formula": "CaTe2", "space_group": "Pa-3", "property": "point defect", "of": {"defect": "Se on Te's site"}, "method": {"name": "HSE06 supercell at one k-point, with the atoms held where r²SCAN+rVV10 left them after a search in PBEsol, and corrected for its size", "program": "VASP 6.6.1, with our DFT code for the band gap and the permittivities, and pydefect 0.10.1 for the correction"}, "notes": ["Charges from +2 to −2 were calculated, in a supercell of 48 atoms whose images lie 13.0 Å apart. There, at one mean-value k-point, away from Γ, VASP relaxed 21 defect structures with PBEsol, and then, with r²SCAN+rVV10, the best at each charge that the defect held. A relaxation stops, often at its first step in the second functional, once it is predicted to gain under 4 meV more in the first or 8 meV in the second, and that gain is counted. One that runs out of steps may have up to 50 meV left. The size correction (after Kumagai and Oba) uses a static permittivity of 8.9.", "An electron that might trap itself beside it wasn't sought. Only the nearest neighbours are listed, so longer bonds may be left out.", "The remaining notes are on the crystal's structure and ground state.", "The gap in r²SCAN+rVV10 is typically 20 to 30% too narrow, by our tests.", "With spin–orbit coupling a gap in r²SCAN+rVV10 is usually too narrow, so it needn't be nearer the real one than the gap without."], "caution": "Some of these results are doubtful; see the notes after them.", "structure": {"cell": {"a": 7.522}, "sites": [["Ca", "4a", 0, 0, 0], ["Te", "8c", 0.3937, 0.3937, 0.3937]], "relaxed_in": "r²SCAN+rVV10", "starting_structure": "a guess, made by putting other elements into another crystal's structure, and relaxing or resizing it with learned potentials"}, "values": {"host_band_gap_eV": 2.59, "stable_charges": null, "transition_levels": [{"charges": "0/-2", "above_valence_band_eV": null, "below_conduction_band_eV": null}]}, "ground_state": {"method": "r²SCAN+rVV10", "program": "our DFT code", "energy_above_hull_meV_per_atom": 86, "magnetic_order": "none"}, "notes_on_the_results": {"notes": ["VASP then ran HSE06 on three of the defect's structures and on the perfect cell, with the atoms held. Those are the states that were stable in r²SCAN or might become so, and the hybrid hasn't tested any other charge. The valence-band top is the perfect cell's highest level, moved by r²SCAN's step from its k-point to the true top, and the gap of 2.6 eV is HSE06's by our DFT code. These values leave out spin–orbit coupling, which narrows the ground state's gap by 0.12 eV.", "The study in r²SCAN has these doubts. At a charge of −2, but for the move of the conduction-band bottom to HSE06's, electrons are bound hardly more deeply than in the perfect crystal, if at all, and may lie on the host. So that charge isn't counted. Whether a charge more negative than 0 is stable isn't known, since that turns on an energy that this method can't give. The hybrid ran only on its structures, so a level beside a charge of −2 isn't settled here either.", "As the Fermi level rises through the gap, the defect's charge seems to go from 0 to −2. (0/−2) isn't settled, and came out 2.02 eV above the valence-band top and 0.57 eV below the conduction-band bottom. It takes more than one electron at once (negative U), and there the charge −1 lies 0.14 eV higher. No positive state was found to be stable in the gap.", "Counting from the valence-band top, the study from r²SCAN+rVV10's energies, in the same gap, has (0/−2) at 1.92 eV. Not all of that study's levels are settled.", "At a charge of 0, it has 1 Te at 2.60 Å and 3 Ca at 2.98 Å, where Te had 1 Te at 2.77 Å and 3 Ca at 3.17 Å. At a charge of −2, it has 4 Ca at 2.79 to 2.94 Å, where Te had 1 Te at 2.77 Å and 3 Ca at 3.17 Å (of which 1 Te is now 3.90 Å away), and lies 1.3 Å off the site, and one Ca atom has moved 0.9 Å towards the defect's site.", "HSE06 often makes so wide a gap too narrow, by a few tenths of an eV or, in the widest, by over 2 eV, so levels may lie further from one edge or both than is given, and one just inside the true gap may be missed.", "The remaining notes are on the crystal's structure and ground state.", "Another structure of this formula, one built by analogy with a form of BaTe₂, in space group I4/mcm, lies 40 meV per atom below the crystal."], "on_the_method": {"known_error": "This sort of defect wasn't checked systematically, but donors' levels deeper than 0.1 eV were 0.3 eV from measured ones on average, and anion vacancies' 0.5 eV."}}, "run_times": {"this_property": ["Our DFT code, r²SCAN single point, 2 runs (12 atoms): 3 s (3×3×3 k-mesh) and 4 s (5×5×5 k-mesh) on 4 vCPUs (AMD EPYC).", "Our DFT code, r²SCAN single point with band energies, 4 runs (12 atoms): from 5 s (3×3×3 k-mesh, bands at 17 k-points) to 7 s (54 k-points, bands at 4 k-points) on 4 vCPUs, summing to 25 s.", "Our DFT code, HSE06 single point with band energies (12 atoms, 3×3×3 k-mesh, bands at 3 k-points): 71 s on 16 vCPUs (Intel Xeon).", "Our DFT code, r²SCAN DFPT Γ-point phonons, permittivity and Born charges with their ground state (12 atoms, 32 k-points, further k-points of its own for the field's response): 58 s on 16 vCPUs (Intel Xeon).", "pydefect, finite-size charge corrections, 21 runs: 1 to 3 s each on 4 vCPUs (AMD EPYC), summing to 48 s.", "Its runs, timed or not, include those on the perfect crystal, and the semilocal search for the defect's structures."]}}